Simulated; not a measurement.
{"formula": "YBiRu2O7", "space_group": "Imma", "property": "Bader charges", "method": {"name": "r²SCAN, with Bader's analysis of the density", "program": "our DFT code", "known_error": "In our tests on over 100 crystals, our DFT code's and VASP's mean charges of an element differed by 0.01 e in the median, and by about 0.3 e at most, in perchlorates, where our DFT code's match a calculation with all the electrons."}, "notes": ["Sites are numbered by element in the order of the structure's list, and are given only where an element's atoms differ by 0.05 e or more.", "A Bader charge is not an oxidation state: in a salt it's usually smaller, and in an alloy it also counts how the atoms share the space.", "Our own script averages the atoms' charges, and gives any maximum of the density on a bond between two like atoms of a non-metal or metalloid to those atoms.", "The values leave out spin–orbit coupling.", "The remaining notes are on the crystal's structure and ground state.", "The ground state's band edges weren't searched for again with spin–orbit coupling, so its gap with that may be too wide. The ground state's two gaps alone don't show whether spin–orbit coupling has inverted the bands.", "The magnetic orders were compared without spin–orbit coupling, which is strong on Ru, and can change which is lowest.", "r²SCAN can choose the wrong magnetic order, or give one to a crystal that really has none."], "caution": "The crystal's structure or ground state is in some doubt; see the notes after the results.", "structure": {"cell": {"a": 7.214, "b": 7.27, "c": 10.26}, "sites": [["Y", "4a", 0, 0, 0], ["Bi", "4c", 0.25, 0.25, 0.25], ["Ru", "4b", 0, 0, 0.5], ["Ru", "4d", 0.25, 0.25, 0.75], ["O", "4e", 0, 0.25, 0.1168], ["O", "4e", 0, 0.25, 0.4214], ["O", "4e", 0, 0.25, 0.8336], ["O", "16j", 0.2101, 0.0437, 0.6234]], "relaxed_in": "r²SCAN", "starting_structure": "a calculated one from the Materials Project"}, "values": {"mean_charges_e": {"Y": 2.27, "Bi": 2.01, "Ru": 1.88, "O": -1.15}, "charges_of_unlike_sites_e": {"O1": -1.37, "O2": -1.08, "O3": -1.14, "O4": -1.11}, "mean_basin_volumes_Å3": {"Y": 12.2, "Bi": 16.3, "Ru": 11.1, "O": 12.0}}, "ground_state": {"method": "r²SCAN", "program": "our DFT code", "energy_above_hull_meV_per_atom": 7, "magnetic_order": "antiferromagnetic"}, "notes_on_the_results": {"notes": ["The remaining notes are on the crystal's structure and ground state.", "One compound that might be among its lowest competing phases, Bi₁₅Ru₁₆O₅₅ (from the Materials Project, space group Cm, with 172 atoms in its primitive cell), went uncalculated, so the energy above the hull may be too low.", "In its magnetic order, a distortion shifts atoms by up to 0.09 Å, which is averaged out in the structure that is given.", "Without a U, the gap in r²SCAN of a compound with moments on an open d shell can be several times too narrow."]}, "run_times": {"this_property": ["Our DFT code, r²SCAN single point with Bader charges (44 atoms, 192 k-points, spin-polarised): 4.6 min on 16 vCPUs (AMD EPYC)."]}}